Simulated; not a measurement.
{"formula": "Ni2PtIn", "space_group": "I4/mmm", "property": "Bader charges", "method": {"name": "r²SCAN, with Bader's analysis of the density", "program": "our DFT code", "known_error": "In our tests on over 100 crystals, our DFT code's and VASP's mean charges of an element differed by 0.01 e in the median, and by about 0.3 e at most, in perchlorates, where our DFT code's match a calculation with all the electrons."}, "notes": ["A Bader charge is not an oxidation state: in a salt it's usually smaller, and in an alloy it also counts how the atoms share the space.", "Our own script averages the atoms' charges, and gives any maximum of the density on a bond between two like atoms of a non-metal or metalloid to those atoms.", "Electrons between the atoms, as in an electride, count as an atom's unless the density has a maximum there.", "The values leave out spin–orbit coupling."], "values": {"mean_charges_e": {"Ni": 0.05, "Pt": -0.83, "In": 0.73}, "mean_basin_volumes_Å3": {"Ni": 11.5, "Pt": 18.6, "In": 14.0}}, "structure": {"cell": {"a": 4, "c": 6.935}, "sites": [["Ni", "4d", 0, 0.5, 0.25], ["Pt", "2a", 0, 0, 0], ["In", "2b", 0, 0, 0.5]], "relaxed_in": "r²SCAN", "starting_structure": "a calculated one from the Alexandria database"}, "ground_state": {"method": "r²SCAN", "program": "our DFT code", "energy_above_hull_meV_per_atom": 126, "magnetic_order": "none"}, "notes_on_the_results": {"notes": ["The remaining notes are on the crystal's structure and ground state.", "Another structure of this formula, one built by analogy with a form of Ni₂PtGa, in space group P4/mmm, lies 42 meV per atom below the crystal."]}, "run_times": {"this_property": ["Our DFT code, r²SCAN single point with Bader charges (4 atoms, 3,888 k-points): 57 s on 4 vCPUs (Intel Xeon)."]}}